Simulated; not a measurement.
{"formula": "RbKPS4", "space_group": "P2_1/m", "property": "band gap", "method": {"name": "HSE06, without phonons or spin–orbit coupling", "program": "dft", "known_error": "In our tests HSE06 closed several narrow gaps, of up to 0.3 eV, and an optical one of 0.75 eV. A zero can also be false where the real crystal has a lower symmetry."}, "notes": ["The calculation keeps the crystal's symmetry, so it could miss a gap that needs orbitals or charges to order, or atoms to pair."], "values": {"band_gap_eV": 0.0}, "structure": {"cell": {"a": 6.906, "b": 5.629, "c": 11.105, "beta": 98.53}, "sites": [["Rb", "2e", 0.25, 0.25, 0.4177], ["K", "2e", 0.2273, 0.25, 0.9641], ["P", "2e", 0.6856, 0.25, 0.2537], ["S", "2e", 0.7688, 0.25, 0.434], ["S", "2e", 0.9141, 0.25, 0.1597], ["S", "4f", 0.4785, 0.5096, 0.1981]], "relaxed_in": "r²SCAN+rVV10", "starting_structure": "a calculated one from the Alexandria database"}, "ground_state": {"method": "r²SCAN+rVV10", "program": "dft", "energy_above_hull_meV_per_atom": 102, "band_gap_eV": 0.0, "magnetic_order": "none"}, "run_times": {"this_property": ["HSE06 single point with band energies (14 atoms, 36 k-points, bands at 7 k-points): 28 s on 32 vCPUs (Intel Xeon)."]}}